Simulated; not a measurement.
{"formula": "Rb2DyYTe4", "space_group": "P2/m", "property": "effective masses", "method": {"name": "r²SCAN+rVV10 without spin–orbit coupling or phonons, as the bare bands' conductivity masses, averaged over each edge's carriers at 300 K", "program": "Our DFT code and BoltzTraP2 26.3.1", "known_error": "We have no test with 4f electrons in the core, and in our tests against HSE06 with spin–orbit coupling, r²SCAN's mean masses were 8% off for the electrons of 12 semiconductors and 13% off for the holes of nine, which were mostly too light."}, "notes": ["A carrier's mass is the harmonic mean over directions.", "The distance to the next band is the least at one k-point, among the states within 0.1 eV of the edge.", "Spin–orbit coupling on its heavy atoms can change the masses markedly.", "Real 4f levels, which are left out, can lie within the gap, and then take the place of a band edge.", "Spin–orbit coupling splits a degenerate valence top, and can make the holes' density-of-states mass lighter.", "Coordinates of k are in the reciprocal axes of the conventional cell.", "The remaining notes are on the crystal's structure and ground state.", "Dy is calculated as trivalent, with its 4f electrons held in the core, so their moment and levels are left out. Its PAW file is pslibrary's, regenerated with an added f projector that was set by agreement with VASP.", "The gap in r²SCAN+rVV10 is typically 20 to 30% too narrow, by our tests.", "With spin–orbit coupling a gap in r²SCAN+rVV10 is usually too narrow, so it needn't be nearer the real one than the gap without.", "The ground state's values with spin–orbit coupling are our DFT code's without it, plus the changes that VASP finds in r²SCAN, since our DFT code can't add it with our PAW files that hold 4f electrons in the core."], "caution": "The crystal's structure or ground state is in some doubt; see the notes after the results.", "values": {"electron_mass_mₑ": 0.51, "electron_masses_by_direction_mₑ": {"at 3° from the normal to the ab plane": 0.73, "across that direction": 0.44}, "electron_density_of_states_mass_mₑ": 1.2, "effective_density_of_conduction_states_at_300_K_per_cm3": 3.4e+19, "conduction_bottom_at": "zone-boundary point k = (0.5, 0.5, −0.5)", "distance_to_the_next_conduction_band_eV": 0.01, "hole_mass_mₑ": 0.53, "hole_masses_by_direction_mₑ": {"along b": 0.38, "along a": 0.38, "normal to the ab plane": 2.6}, "hole_density_of_states_mass_mₑ": 1.1, "effective_density_of_valence_states_at_300_K_per_cm3": 2.8e+19, "valence_top_at": "Γ", "distance_to_the_next_valence_band_eV": 0.0}, "structure": {"cell": {"a": 7.763, "b": 4.482, "c": 8.822, "beta": 107.06}, "sites": [["Rb", "1a", 0, 0, 0], ["Rb", "1e", 0.5, 0.5, 0], ["Dy", "1f", 0, 0.5, 0.5], ["Y", "1g", 0.5, 0, 0.5], ["Te", "2m", 0.2333, 0, 0.7017], ["Te", "2n", 0.2654, 0.5, 0.298]], "relaxed_in": "r²SCAN+rVV10", "starting_structure": "a calculated one from the Alexandria database"}, "ground_state": {"method": "r²SCAN+rVV10", "program": "our DFT code", "energy_above_hull_meV_per_atom": 0, "magnetic_order_without_4f_moments": "none"}, "notes_on_the_results": {"notes": ["The conduction band comes within 0.02 eV of its bottom at Γ too.", "Two bands meet at the valence top, to within 5 meV.", "The remaining notes are on the crystal's structure and ground state.", "The ground state's band edges weren't searched for again with spin–orbit coupling, so its gap with that may be too wide."]}, "run_times": {"this_property": ["Our DFT code, r²SCAN+rVV10 single point with band energies (8 atoms, 32 k-points, bands at 52 k-points): 23 s on 4 vCPUs (Intel Xeon).", "Our DFT code, r²SCAN+rVV10 single point with band energies, 5 runs (8 atoms, 32 k-points): from 10 s (bands at 282 k-points) to 21 s (bands at 320 k-points) on 16 vCPUs (Intel Xeon), summing to 66 s.", "BoltzTraP2, band interpolation and Boltzmann transport (8 atoms, 5 bands, 815 irreducible k-points): 26 s on 4 vCPUs (AMD EPYC).", "Together these used 21 vCPU-minutes."]}}